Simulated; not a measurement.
{"series": "Exchange of hydroxide, oxide or water for H₂O₂, to give Ta(V) with 2 × peroxide, at a net charge of q", "what_changes": "the net charge q, by protons", "about": "These values are gathered from the members' own records, and the series may have further members that aren't given here. A pair of members is compared in the methods that have both. The methods disagree on it if two put it in opposite orders, each by more than any stated margin, and it's otherwise too close to tell if one is within that margin. Signs are counted likewise. A percentage is null where the mean size is within the margin. Agreement between methods doesn't show that they're right.", "quantities": [{"quantity": "log₁₀ K of exchange, with 12 outer waters", "methods_and_checks": ["Single points in def2-TZVPD and SMD water, with any CCSD(T) in a local approximation (DLPNO) and near its basis limit, on B3LYP-D4's structures and vibrations of the lowest forms that a learned potential proposed, at 25 °C. Any CCSD(T) has ωB97M-V's outer waters. All methods share their arrangements, which scatter by about 6 kJ/mol a solute, so small differences between members may be chance. We found too few measured constants of this sort to check it. As a rough guide, this is the check of our binding constants. Against 553 binding constants that were measured, or follow from measured constants, ωB97M-V's values with 12 outer waters were 2.5 powers of ten off on average (50% of their mean size), with a mean error of +1.8.", "The local approximation can err more for a metal's oxo ions than for other species. On seven such reactions it was within 0.04 eV of canonical CCSD(T) for four, and off by 1.0, 2.2 and 2.3 powers of ten for the rest, the last being for HMnO₄'s pKa with no outer waters, which it puts at −2.0 against the canonical −4.3 (about 50% off)."], "members": [{"member": "q = 0", "note": "[Ta(O₂)(OH)₃(H₂O)₂] + H₂O₂ ⇌ [Ta(O₂)₂(OH)(H₂O)₃] + H₂O.", "ωB97M-V": 5.8, "PBE0-D3(BJ)": 6.1, "r²SCAN-D4": 6.2, "CCSD(T)": 8.1}, {"member": "q = −1", "note": "[Ta(O₂)(OH)₄(H₂O)]⁻ + H₂O₂ ⇌ [Ta(O₂)₂(OH)₂(H₂O)]⁻ + 2 H₂O.", "ωB97M-V": 5.6, "PBE0-D3(BJ)": 6.6, "r²SCAN-D4": 6.5, "CCSD(T)": 8.3}], "agreement": {"margin": 0.5, "all methods": {"on_each_member's_sign": {"agree": 2, "disagree": 0}, "on_each_pair's_order": {"agree": 0, "disagree": 0, "too_close_to_tell": 1}}, "PBE0-D3(BJ) against ωB97M-V": {"on_each_member's_sign": {"agree": 2, "disagree": 0}, "on_each_pair's_order": {"agree": 0, "disagree": 0, "too_close_to_tell": 1}, "mean_difference": 0.65, "mean_absolute_difference_as_percent_of_the_mean_size": 11.4, "mean_absolute_difference_in_changes_between_members_as_percent_of_their_mean_size": null}, "r²SCAN-D4 against ωB97M-V": {"on_each_member's_sign": {"agree": 2, "disagree": 0}, "on_each_pair's_order": {"agree": 0, "disagree": 0, "too_close_to_tell": 1}, "mean_difference": 0.65, "mean_absolute_difference_as_percent_of_the_mean_size": 11.4, "mean_absolute_difference_in_changes_between_members_as_percent_of_their_mean_size": null}, "CCSD(T) against ωB97M-V": {"on_each_member's_sign": {"agree": 2, "disagree": 0}, "on_each_pair's_order": {"agree": 0, "disagree": 0, "too_close_to_tell": 1}, "mean_difference": 2.5, "mean_absolute_difference_as_percent_of_the_mean_size": 43.9, "mean_absolute_difference_in_changes_between_members_as_percent_of_their_mean_size": null}}}, {"quantity": "log₁₀ K of exchange, with no outer waters", "methods_and_checks": ["Single points in def2-TZVPD and SMD water, with any CCSD(T) in a local approximation (DLPNO) and near its basis limit, on B3LYP-D4's structures and vibrations of the lowest forms that a learned potential proposed, at 25 °C. Each species' form was chosen by ωB97M-V, allowing for outer waters, and so needn't be its lowest without them, or in another method. We found too few measured constants of this sort to check it. As a rough guide, this is the check of our binding constants. Against 553 binding constants that were measured, or follow from measured constants, ωB97M-V's values with no outer waters were 9.3 powers of ten off on average (185% of their mean size), with a mean error of +9.3.", "The local approximation can err more for a metal's oxo ions than for other species. On seven such reactions it was within 0.04 eV of canonical CCSD(T) for four, and off by 1.0, 2.2 and 2.3 powers of ten for the rest, the last being for HMnO₄'s pKa with no outer waters, which it puts at −2.0 against the canonical −4.3 (about 50% off)."], "members": [{"member": "q = 0", "note": "[Ta(O₂)(OH)₃(H₂O)₂] + H₂O₂ ⇌ [Ta(O₂)₂(OH)(H₂O)₃] + H₂O.", "ωB97M-V": -0.3, "PBE0-D3(BJ)": -0.9, "r²SCAN-D4": 0.7, "LC-ωPBE-D3(BJ)": -1.1, "CCSD(T)": 2.1}, {"member": "q = −1", "note": "[Ta(O₂)(OH)₄(H₂O)]⁻ + H₂O₂ ⇌ [Ta(O₂)₂(OH)₂(H₂O)]⁻ + 2 H₂O.", "ωB97M-V": 5.9, "PBE0-D3(BJ)": 6.7, "r²SCAN-D4": 7.1, "LC-ωPBE-D3(BJ)": 5.9, "CCSD(T)": 8.6}], "agreement": {"margin": 0.5, "all methods": {"on_each_member's_sign": {"agree": 1, "disagree": 1}, "on_each_pair's_order": {"agree": 1, "disagree": 0}}, "PBE0-D3(BJ) against ωB97M-V": {"on_each_member's_sign": {"agree": 1, "disagree": 0, "too_close_to_tell": 1}, "on_each_pair's_order": {"agree": 1, "disagree": 0}, "mean_difference": 0.1, "mean_absolute_difference_as_percent_of_the_mean_size": 22.6, "mean_absolute_difference_in_changes_between_members_as_percent_of_their_mean_size": 22.6}, "r²SCAN-D4 against ωB97M-V": {"on_each_member's_sign": {"agree": 1, "disagree": 0, "too_close_to_tell": 1}, "on_each_pair's_order": {"agree": 1, "disagree": 0}, "mean_difference": 1.1, "mean_absolute_difference_as_percent_of_the_mean_size": 35.5, "mean_absolute_difference_in_changes_between_members_as_percent_of_their_mean_size": 3.2}, "LC-ωPBE-D3(BJ) against ωB97M-V": {"on_each_member's_sign": {"agree": 1, "disagree": 0, "too_close_to_tell": 1}, "on_each_pair's_order": {"agree": 1, "disagree": 0}, "mean_difference": -0.4, "mean_absolute_difference_as_percent_of_the_mean_size": 12.9, "mean_absolute_difference_in_changes_between_members_as_percent_of_their_mean_size": 12.9}, "CCSD(T) against ωB97M-V": {"on_each_member's_sign": {"agree": 1, "disagree": 0, "too_close_to_tell": 1}, "on_each_pair's_order": {"agree": 1, "disagree": 0}, "mean_difference": 2.55, "mean_absolute_difference_as_percent_of_the_mean_size": 82.3, "mean_absolute_difference_in_changes_between_members_as_percent_of_their_mean_size": 4.8}}}, {"quantity": "the product's shortest bond from the centre to that ligand, in Å", "methods_and_checks": ["B3LYP-D4 in C-PCM water, with no outer waters. Each species' form was chosen by ωB97M-V, allowing for outer waters, and so needn't be its lowest without them, or in another method."], "members": [{"member": "q = 0", "note": "In [Ta(O₂)₂(OH)(H₂O)₃].", "B3LYP-D4": 1.982}, {"member": "q = −1", "note": "In [Ta(O₂)₂(OH)₂(H₂O)]⁻.", "B3LYP-D4": 1.994}]}]}